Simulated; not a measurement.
{"formula": "CeCl6F2", "space_group": "P-1", "property": "effective masses", "method": {"name": "r²SCAN+rVV10 without spin–orbit coupling or phonons, as the bare bands' conductivity masses, averaged over each edge's carriers at 300 K", "program": "The DFT code and BoltzTraP2 26.3.1"}, "notes": ["A carrier's mass is the harmonic mean over directions.", "The distance to the next band is the least at one k-point, among the states within 0.1 eV of the edge.", "A density-of-states mass gives the effective density of states at 300 K, and can lie under the conductivity mass where a band isn't parabolic.", "Values are capped at 50 mₑ. A heavier mass is only rough, and the interpolation's noise can make it far too light.", "Coordinates of k are in the reciprocal axes of the conventional cell."], "caution": "Some of these results are doubtful; see the notes after them.", "values": {"electron_mass_mₑ": 33, "electron_masses_by_direction_mₑ": {"at 3° from b": 14, "at 8° from a": "over 50", "normal to the ab plane": "over 50"}, "electron_mass_within_layers_mₑ": 23, "electron_density_of_states_mass_mₑ": 25, "effective_density_of_conduction_states_at_300_K_per_cm3": 3.2e+21, "conduction_bottom_at": "Γ", "distance_to_the_next_conduction_band_eV": 0.02, "hole_mass_mₑ": 5.4, "hole_masses_by_direction_mₑ": {"at 4° from a": 2.0, "at 2° from b": 16, "normal to the ab plane": "over 50"}, "hole_mass_within_layers_mₑ": 3.6, "hole_density_of_states_mass_mₑ": 8.2, "effective_density_of_valence_states_at_300_K_per_cm3": 5.9e+20, "valence_top_at": "Γ", "distance_to_the_next_valence_band_eV": 0.24}, "structure": {"cell": {"a": 3.776, "b": 7.324, "c": 8.16, "alpha": 77.84, "beta": 77.52, "gamma": 84.43}, "sites": [["Ce", "1a", 0, 0, 0], ["Cl", "2i", 0.069, 0.3646, 0.5428], ["Cl", "2i", 0.0797, 0.6095, 0.8995], ["Cl", "2i", 0.2057, 0.9568, 0.6867], ["F", "2i", 0.4827, 0.8354, 0.0843]], "relaxed_in": "r²SCAN+rVV10", "starting_structure": "a calculated one from the Alexandria database"}, "ground_state": {"method": "r²SCAN+rVV10", "program": "dft", "energy_above_hull_meV_per_atom": 75, "magnetic_order": "none"}, "notes_on_the_results": {"notes": ["Electrons, whose edge lies at Γ: 14.3 mₑ at 3° from b, 54 at 8° from a and 750 normal to the ab plane, with a harmonic mean of 33.4. Within the layers the mass runs from 14.3 mₑ at 3° from b to 54 at 8° from a, with a harmonic mean of 22.6, or 22.2 with the heavier counted as 50. Their density-of-states mass, with all bands and valleys, is 25.4 mₑ. At the edge's own wavevector, the next band lies 0.04 eV higher. Among the states within 0.1 eV of the edge, that vertical distance falls to about 0.02 eV.", "Holes, whose edge lies at Γ: 2.02 mₑ at 4° from a, 15.9 at 2° from b and 790 normal to the ab plane, with a harmonic mean of 5.36. Within the layers the mass runs from 2.02 mₑ at 4° from a to 15.9 at 2° from b, with a harmonic mean of 3.58. Their density-of-states mass, with all bands and valleys, is 8.19 mₑ. At the edge's own wavevector, the next band lies 0.35 eV lower. Among the states within 0.1 eV of the edge, that vertical distance falls to about 0.24 eV.", "HSE06 puts the conduction bottom at zone-boundary point k = (0, 0, 0.5), so the electrons' masses may differ from these.", "HSE06 puts the valence top at zone-boundary point k = (0, 0, 0.5), so the holes' masses may differ from these.", "The gap of these bands, 0.42 eV, is well under HSE06's with spin–orbit coupling, 1.55, so their edges may be other states than the real ones, or have other shapes.", "The conduction band may be cerium's 4f, which r²SCAN misplaces.", "The remaining notes are on the crystal's structure and ground state.", "In r²SCAN+rVV10, a gap as narrow as this crystal's is often half the real one, or less."], "on_the_method": {"known_error": "We have no test on bands as narrow as its electrons' and holes', whose masses depend strongly on the functional, and whose real carriers often hop as small polarons."}}, "run_times": {"this_property": ["r²SCAN+rVV10 single point with band energies, 5 runs (9 atoms, 120 k-points): from 8 s (bands at 133 k-points) to 20 s (bands at 290 k-points) on 16 vCPUs, summing to 54 s.", "BoltzTraP2, band interpolation and Boltzmann transport (9 atoms, 8 bands, 395 irreducible k-points): 7 s on 4 vCPUs (AMD EPYC).", "Together these used 15 vCPU-minutes."]}}